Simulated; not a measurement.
{"formula": "Ag3Br4", "space_group": "I4_1/amd", "property": "orbital make-up of the electronic states", "method": {"name": "r²SCAN+rVV10, with Löwdin's projections of the states", "program": "our DFT code", "known_error": "In our tests on 61 crystals, our DFT code and VASP agreed within 0.05 eV on a centre and 1 point on a share nine times in ten, but another choice of orbitals often changes a share by 10 to 60% of itself, and typically moves a centre by 0.1 eV, or by 0.3 for an early metal's d and 0.7 for a metal's p."}, "notes": ["Our DFT code projects the states on free atoms' orbitals, made orthogonal by Löwdin's method, and our own script averages over energy, so counts and shares are approximate.", "A shell's centre is the mean energy of the middle 80% of its filled states, over all its element's atoms, and its marks are the means around their 10% and 90% points. Its count includes its share of the bonds, so a formally empty shell has one too.", "Energies are from the Fermi level, and states are counted down to −12 eV, or −17 for Br 4p. A shell may have gaps between its marks, so its centre is a mean and needn't be a level. Weight in a distant band can pull a mark far out, and the centre too.", "Densities of states are of both spins, and are converged to about 5%, except beside narrow peaks and in dips. Those at the Fermi level are averaged over about 0.1 eV, so beside a steep edge they take in its tail.", "The rest of the states lies in shells that aren't named, such as most elements' outer s, or in no orbital, as between the atoms. Most metals' empty p shells aren't projected on, so their neighbours' counts and shares take in part of that weight.", "These states are calculated without spin–orbit coupling, which would split Br 4p."], "caution": "The crystal's structure or ground state is in some doubt; see the notes after the results.", "values": {"filled_shells": {"Ag 4d": {"electrons_per_atom": 9.8, "centre_eV": -2.81, "lower_mark_eV": -4.2, "upper_mark_eV": -1.1}, "Br 4p": {"electrons_per_atom": 5.5, "centre_eV": -2.7, "lower_mark_eV": -4.5, "upper_mark_eV": -0.5}}, "states_at_the_fermi_level_per_eV_per_atom": 0.73, "mean_states_per_eV_per_atom_in_ranges_from_the_fermi_level": {"−1.5 to 0 eV": 0.96, "−0.3 to 0 eV": 0.87, "0 to 0.3 eV": 0.48, "0 to 1.5 eV": 0.095}, "shares_at_the_fermi_level_percent": {"Br 4p": 64, "Ag 4d": 35, "the rest": 1}, "states_at_the_fermi_level_per_eV_per_atom_of_its_element": {"Ag 4d": 0.59, "Br 4p": 0.81}}, "structure": {"origin_choice": 2, "cell": {"a": 7.735, "c": 12.714}, "sites": [["Ag", "4a", 0, 0.75, 0.125], ["Ag", "8d", 0, 0, 0.5], ["Br", "16h", 0, 0.0069, 0.2608]], "relaxed_in": "r²SCAN+rVV10", "starting_structure": "a calculated one from the Open Quantum Materials Database"}, "ground_state": {"method": "r²SCAN+rVV10", "program": "our DFT code", "energy_above_hull_meV_per_atom": 32, "magnetic_order": "none"}, "notes_on_the_results": {"notes": ["Within 1.5 eV of the Fermi level the density of states, per eV and atom and averaged over about 0.1 eV, is highest (1.17) at −0.80 eV. Within 1.5 eV of the Fermi level it is lowest (0.000) at +1.30 eV.", "The remaining notes are on the crystal's structure and ground state.", "The crystal's relaxation began in space group Imma with 14 atoms in the primitive cell, and ended within 0.03 Å of the higher symmetry of space group I4_1/amd.", "The crystal lies 32 meV per atom above another structure of this formula, one built by analogy with a form of Ag₃Br₂F₂, in space group C2/m.", "By the formula's charges, there are holes on its Ag or its anions, which r²SCAN+rVV10 may spread too far. So the real crystal may have moments or a gap, as most other salts with such holes do in our calculations."]}, "run_times": {"this_property": ["Our DFT code, r²SCAN+rVV10 single point with density of states, 3 runs (14 atoms, 11×11×11 k-mesh for the density of states, spin-polarised): from 5.0 min (6×6×6 k-mesh) to 6.2 min (9×9×9 k-mesh) on 16 vCPUs (Intel Xeon), summing to 17 min."]}}